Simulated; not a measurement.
{"formula": "HfZrN", "space_group": "P3m1", "property": "Bader charges", "method": {"name": "r²SCAN, with Bader's analysis of the density", "program": "our DFT code", "known_error": "In our tests on over 100 crystals, our DFT code's and VASP's mean charges of an element differed by 0.01 e in the median, and by about 0.3 e at most, in perchlorates, where our DFT code's match a calculation with all the electrons."}, "notes": ["A Bader charge is not an oxidation state: in a salt it's usually smaller, and in an alloy it also counts how the atoms share the space.", "Our own script averages the atoms' charges, and gives any maximum of the density on a bond between two like atoms of a non-metal or metalloid to those atoms.", "Electrons between the atoms, as in an electride, count as an atom's unless the density has a maximum there.", "The values leave out spin–orbit coupling."], "caution": "The crystal's structure or ground state is in some doubt; see the notes after the results.", "structure": {"cell": {"a": 3.255, "c": 5.215}, "sites": [["Hf", "1a", 0, 0, 0], ["Zr", "1b", "1/3", "2/3", 0.4882], ["N", "1c", "2/3", "1/3", 0.2364]], "relaxed_in": "r²SCAN", "starting_structure": "a calculated one from the Alexandria database"}, "values": {"mean_charges_e": {"Hf": 0.85, "Zr": 1.21, "N": -1.96}, "mean_basin_volumes_Å3": {"Hf": 18.8, "Zr": 16.3, "N": 12.2}, "electrons_outside_the_atoms_per_formula_unit": 0.1}, "ground_state": {"method": "r²SCAN", "program": "our DFT code", "energy_above_hull_meV_per_atom": 20, "magnetic_order": "ferromagnetic", "kind_of_order_is_decided_in_this_method": false}, "notes_on_the_results": {"notes": ["The density has maxima away from the nuclei, whose 0.10 electrons per formula unit belong to no atom.", "The remaining notes are on the crystal's structure and ground state.", "DFT often gives a metal weak moments that the real one lacks, so this one's may not be real."]}, "run_times": {"this_property": ["Our DFT code, r²SCAN single point with Bader charges (3 atoms, 5,200 k-points, spin-polarised): 1.9 min on 4 vCPUs (AMD EPYC)."]}}